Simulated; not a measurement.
{"formula": "BaZn(BO3)F", "space_group": "P-6", "property": "point defect", "of": {"defect": "interstitial H"}, "method": {"name": "r²SCAN supercell at one k-point, searched from several starting structures in PBEsol, relaxed in VASP, given its energies by single points in our DFT code, corrected for its size, and set against HSE06's band edges", "program": "VASP 6.6.1 for the supercells' structures, with our DFT code for their energies, our DFT code for the band edges and the permittivity, and pydefect 0.10.1 for the correction", "known_error": "Hydrogen's levels were 0.07 eV from measured ones on average in eight semiconductors, though in wide gaps it came out deep where a shallow state is also seen; formation energies were 0.5 eV off for Schottky and Frenkel pairs, nearly all in halides, and a like calculation of neutral oxygen vacancies was 0.8 eV off. All those tests but the oxygen vacancies' had VASP's energies for the supercells, and not our DFT code's. The cells weren't relaxed again in our DFT code, which would usually change the energies only slightly."}, "notes": ["Charges from +1 to −1 were calculated, in a supercell of 56 atoms whose images lie 10.0 Å apart. There, at one mean-value k-point, away from Γ, VASP relaxed ten defect structures with PBEsol, and then, with r²SCAN, the best at each charge that the defect held. A relaxation stops, often at its first step in the second functional, once it is predicted to gain under 4 meV more in the first or 8 meV in the second, and that gain is counted. One that runs out of steps may have up to 50 meV left. The size correction (after Kumagai and Oba) uses a static permittivity of 8.9 to 11.7 by axis.", "The remaining notes are on the crystal's structure and ground state.", "The gap in r²SCAN is typically 20 to 30% too narrow, by our tests."], "caution": "Some of these results are doubtful; see the notes after them.", "values": {"host_band_gap_eV": 5.47, "stable_charges": [1, -1], "transition_levels": [{"charges": "+1/-1", "above_valence_band_eV": 3.28, "below_conduction_band_eV": 2.19}], "formation_energy_with_fermi_level_at_valence_band_top_eV": {"+1": -1.62, "-1": 4.94}, "formation_energy_with_fermi_level_in_mid_gap_eV": 1.11, "growth_for_these_energies": {"favours_the_defect": "most", "chemical_potentials_from_elements_at_0_K_eV": {"H": -0.71}, "in_equilibrium_with": ["H₂ gas at 1000 K and 1 bar"]}}, "structure": {"cell": {"a": 5.062, "c": 4.294}, "sites": [["Ba", "1a", 0, 0, 0], ["Zn", "1d", "1/3", "2/3", 0.5], ["B", "1f", "2/3", "1/3", 0.5], ["O", "3k", 0.3837, 0.074, 0.5], ["F", "1c", "1/3", "2/3", 0]], "relaxed_in": "r²SCAN", "starting_structure": "a measured one from the Crystallography Open Database"}, "ground_state": {"method": "r²SCAN", "program": "our DFT code", "energy_above_hull_meV_per_atom": 8, "magnetic_order": "none"}, "notes_on_the_results": {"notes": ["Aligned by the mean electrostatic potential, HSE06's valence-band top lies 0.88 eV below r²SCAN's, and its conduction-band bottom 0.38 eV above r²SCAN's, whose gap is 4.21 eV with the supercell's settings. Unless it is said below, a deep level stays put while those edges move, so its depth changes by that edge's shift.", "The formation energies and levels are from single points in our DFT code with r²SCAN, at the same k-point, on the structures that VASP relaxed: the perfect cell's and the defect's at charges of +1, 0 and −1. The elements' energies are our DFT code's too, as the chemical potentials are. The structures, the spins and the orbitals that decide which states count are VASP's. So are r²SCAN's own gap and band edges above.", "The level (+1/−1) takes more than one electron at once (negative U), and there the charge 0 lies 1.83 eV higher.", "At a charge of +1, it has 1 O at 0.99 Å. At a charge of −1, it has 2 Zn at 1.78 to 1.91 Å, and one F atom has moved 2.9 Å away from it.", "With the Fermi level at the valence-band top, the formation energy is 3.49 eV at a charge of 0. By these runs that charge is never stable.", "H₂ is taken as no richer than at 1000 K and 1 bar, and all else is at 0 K. Steam and hydrogen's other gaseous compounds are counted only as solids at 0 K, so in a crystal that hydrogen reduces easily the true formation energy is higher. With the Fermi level less than 1.62 eV above the valence-band top, or less than 0.53 eV below the conduction-band bottom, its energy is below zero, so it would form until it had pushed the Fermi level back.", "Only its likeliest places were calculated, so a lower one may have been missed. At a charge of −1 it has pushed one F so far that it may have taken that atom's site, and left that atom as the interstitial. The two may then cost less apart. Only the nearest neighbours are listed, so longer bonds may be left out. HSE06 often makes so wide a gap too narrow, by a few tenths of an eV or, in the widest, by over 2 eV, so levels may lie further from one edge or both than is given, and one just inside the true gap may be missed. The edges' error also passes into the formation energies of charged states, and of those with a shallow or localised carrier."]}, "run_times": {"this_property": ["Our DFT code, r²SCAN single point, 5 runs: from 5 s (7 atoms, 150 k-points) to 47 s (57 atoms, 1 k-point, charged cell) on 4 vCPUs (Intel Xeon), summing to 2.5 min.", "Our DFT code, HSE06 single point with band energies (7 atoms, 80 k-points, bands at 3 k-points): 20 s on 16 vCPUs (AMD EPYC).", "Our DFT code, r²SCAN single point with band energies (7 atoms, 252 k-points, bands at 4 k-points): 7 s on 4 vCPUs (AMD EPYC).", "Our DFT code, r²SCAN DFPT Γ-point phonons, permittivity and Born charges with their ground state (7 atoms, 150 k-points, further k-points of its own for the field's response): 10 s on 16 vCPUs (AMD EPYC).", "pydefect, finite-size charge corrections, 10 runs: 2 to 3 s each on 4 vCPUs (AMD EPYC), summing to 28 s.", "Its runs, timed or not, include those on the perfect crystal, and any on an element, but not those behind its hull of competing phases."]}}